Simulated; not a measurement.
{"formula": "TlUH2Cl8", "space_group": "P-1", "property": "orbital make-up of the electronic states", "method": {"name": "r²SCAN+rVV10, with Löwdin's projections of the states", "program": "our DFT code", "known_error": "In our tests on 61 crystals, our DFT code and VASP agreed within 0.05 eV on a centre and 1 point on a share nine times in ten, but another choice of orbitals often changes a share by 10 to 60% of itself, and typically moves a centre by 0.1 eV, or by 0.3 for an early metal's d and 0.7 for a metal's p."}, "notes": ["Our DFT code projects the states on free atoms' orbitals, made orthogonal by Löwdin's method, and our own script averages over energy, so counts and shares are approximate.", "A shell's centre is the mean energy of the middle 80% of its filled states, over all its element's atoms, and its marks are the means around their 10% and 90% points. Its count includes its share of the bonds, so a formally empty shell has one too.", "Energies are from the valence-band top, and states are counted down to −12 eV, or −17 for Tl 6s, Tl 6p, U 6d and Cl 3p. A shell may have gaps between its marks, so its centre is a mean and needn't be a level. Weight in a distant band can pull a mark far out, and the centre too.", "In reality the 5f states of U are much changed by spin–orbit coupling and by correlation, which are left out, so their figures are only a rough guide.", "The shares of the highest filled and the lowest empty state are means over any states that are degenerate with them. Those within 0.3 eV can differ, since a flatter band nearby can outweigh that state.", "The rest of the states lies in shells that aren't named, such as most elements' outer s, or in no orbital, as between the atoms. Most metals' empty p shells aren't projected on, so their neighbours' counts and shares take in part of that weight.", "The d shell of U is wide enough to take in part of the neighbours' states, so its weight in the filled states can be too high.", "These states are calculated without spin–orbit coupling, which would split Tl 6p.", "The remaining notes are on the crystal's structure and ground state.", "A partly filled 5f shell has several states in r²SCAN, and a calculation can end in one that is up to 0.1 eV per atom above the lowest, with another gap and another ranking of the magnetic orders. In our tests against measurement, r²SCAN bound uranium's fluorides and chlorides too strongly, by 0.06 to 0.24 eV per atom, and most at its highest valences.", "The ground state's moments on uranium are the spins alone, without the orbital moments that spin–orbit coupling brings. The real moments on uranium, and their order, may be quite different, or they may vanish.", "r²SCAN puts the filled 5f levels of uranium too high and the empty ones too low, so the real gap may be much wider than r²SCAN's, as it was by 1.5 to 2 eV in our tests of three dioxides.", "With spin–orbit coupling a gap in r²SCAN+rVV10 is usually too narrow, so it needn't be nearer the real one than the gap without.", "r²SCAN+rVV10 can choose the wrong magnetic order, or give one to a crystal that really has none."], "caution": "The crystal's structure or ground state is in some doubt; see the notes after the results.", "values": {"filled_shells": {"Tl 6s": {"electrons_per_atom": 2.0, "centre_eV": -3.25, "lower_mark_eV": -4.6, "upper_mark_eV": -1.0}, "Tl 6p": {"electrons_per_atom": 0.6, "centre_eV": null, "lower_mark_eV": null, "upper_mark_eV": -1.9}, "U 6d": {"electrons_per_atom": 2.5, "centre_eV": null, "lower_mark_eV": null, "upper_mark_eV": -2.3}, "U 5f": {"electrons_per_atom": 2.7, "centre_eV": -1.24, "lower_mark_eV": -2.5, "upper_mark_eV": 0.0}, "H 1s": {"electrons_per_atom": 0.4, "centre_eV": -5.74, "lower_mark_eV": -5.9, "upper_mark_eV": -5.6}, "Cl 3p": {"electrons_per_atom": 5.2, "centre_eV": -2.29, "lower_mark_eV": -4.2, "upper_mark_eV": -1.3}}, "shares_within_0.3_eV_of_the_valence_band_top_percent": {"U 5f": 99}, "shares_within_0.3_eV_of_the_conduction_band_bottom_percent": {"U 5f": 84, "Cl 3p": 14, "the rest": 1}, "shares_of_the_highest_filled_state_percent": {"U 5f": 99}, "shares_of_the_lowest_empty_state_percent": {"U 5f": 78, "Cl 3p": 19, "the rest": 3}, "other_spins_edge_below_the_valence_band_top_eV": 0.86, "other_spins_edge_above_the_conduction_band_bottom_eV": 0.25, "top_and_bottom_have_opposite_spins": false}, "structure": {"cell": {"a": 6.35, "b": 6.306, "c": 8.893, "alpha": 82.92, "beta": 72.71, "gamma": 78.17}, "sites": [["Tl", "1a", 0, 0, 0], ["U", "1b", 0, 0, 0.5], ["H", "2i", 0.2958, 0.5516, 0.7358], ["Cl", "2i", 0.2452, 0.1049, 0.6464], ["Cl", "2i", 0.2422, 0.6302, 0.4745], ["Cl", "2i", 0.2433, 0.129, 0.2353], ["Cl", "2i", 0.2971, 0.5131, 0.8822]], "relaxed_in": "r²SCAN+rVV10", "starting_structure": "a calculated one from the Alexandria database"}, "ground_state": {"method": "r²SCAN+rVV10", "program": "our DFT code", "energy_above_hull_meV_per_atom": 13, "magnetic_order": "ferromagnetic", "kind_of_order_is_decided_in_this_method": false}, "notes_on_the_results": {"notes": ["Part of Tl 6p lies far down, among the s bands, which pull its lower mark down to −14.8 eV, and can pull its centre too, which comes out at −4.83 eV, so neither is given as a value.", "Part of U 6d lies far down, among the s bands, which pull its lower mark down to −14.7 eV, and can pull its centre too, which comes out at −5.51 eV, so neither is given as a value.", "The remaining notes are on the crystal's structure and ground state.", "The magnetic order is undecided, since the lowest states are too close to rank with confidence."]}, "run_times": {"this_property": ["Our DFT code, r²SCAN+rVV10 single point with density of states (12 atoms, 60 k-points, 630-point k-mesh for the density of states, spin-polarised): 86 s on 16 vCPUs (Intel Xeon)."]}}